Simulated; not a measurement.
{"step": "Mo((CH3)3CN)2(N(CH3)2)2* → Mo((CH3)3CN)2(N(CH3)2)* + N(CH3)2*", "covered_by": "Si*, 26 in the cell, or 15.7 a nm²", "face": "tetragonal MoSi₂(112)", "about": "Part of a network of reactions for the thermal atomic layer deposition of MoSi2 on itself. The slab was cut from the crystal at rev-vdW-DF2's lattice (a = 3.215, c = 7.867 Å), and is 8.3 Å thick, with its lowest 57% of atoms held and Si outermost. In rev-vdW-DF2 it had the lowest surface energy of 19 endings of 9 low-index faces that aren't polar, each in its smallest cell, at chemical potentials midway between those of the film's equilibria with its two neighbouring solids. In rev-vdW-DF2's tests of this slab with Cl, CO and an adatom, a finer k-mesh than the energies' moved an energy of adsorption by up to 0.02 eV (1.8%), a wider cell (where the site was the same) by 0.03 eV (2.3%), and more held layers by 0.09 eV (7.4%), where the percentages are of those energies' mean size. Its outer atoms shift off their symmetric places, in patterns that lie within 0.02 eV a cell of one another. The film is taken to be this form of the crystal, though it may grow in another, or be amorphous.", "method": "Plane-wave PAW DFT in our DFT code. rev-vdW-DF2 made the structures and vibrations, from starts that learned potentials proposed, and r²SCAN+rVV10, optB88-vdW and RPBE are single points on those structures. optB88-vdW is close kin to rev-vdW-DF2, so their agreement shows little. RPBE has no dispersion, so it binds large fragments too weakly, to the slab and to each other. A star marks what is adsorbed. Energies are electronic, with no zero-point energy unless they say so. PET-MAD ran with D3 dispersion. The slab is Mo32Si80, with its lowest 64 atoms held, in a cell of 1.65 nm² by 30 Å, with a dipole correction. Its k-mesh is 2×2 shifted for structures and 2×2 shifted for energies, which are extrapolated from a Gaussian smearing of 0.2 eV. Each energy had a search for lower electronic states. rev-vdW-DF2's also tested for a magnet, and the other methods have spin only where it found one. In a bond or a structure the slab's atoms are marked (s) and the layer's (l), and z is from the slab's highest atom under the layer alone. Atoms count as bonded within 1.22 times the sum of their covalent radii plus 0.1 Å, and hollows of different stacking aren't told apart. Wavenumbers are with the slab held still, so by the reduced mass the stretch of a bond to one of its atoms is too low, by up to about half where that atom is much the lighter. The layer is held still too, so the stretch of a heavy atom's bond to one of its light atoms can be several times too low. The layer serves as the surface. Its atoms stay near their places in the lowest arrangement found in which all touch the slab, and none of the slab's moves by over about 1.8 Å. Each energy is taken against that layer alone. Whatever the equation names is added to the whole layer. Whether such a layer would form, or last at a process's temperature, isn't tested here. Each reactant and product is at its lowest found, in a cell of its own with the whole layer.", "the_layer_alone_in_rev-vdW-DF2": {"copies_by_their_bonds": {"Si to 1 Si": 10, "Si to 1 Mo and 2 Si": 4, "Si to 1 Mo and 3 Si": 4, "Si to 1 Mo and 4 Si": 2, "Si to 2 Si": 2, "Si to 1 Mo and 1 Si": 2, "Si to 4 Si": 1, "Si to 3 Si": 1}, "contacts_of_bonding_length_between_copies": {"Si–Si": 41}, "it_rebuilds_the_face": "It moves atoms of the slab by up to about 1.4 Å."}, "search": "The learned potential PET-MAD began 18 scans and 40 guesses with the bonds half made, and refined the lowest. DFT tried 3 of its lowest paths, and a lower one may exist. Moves between sites are taken to be faster than the step.", "known_errors": ["Against 15 barriers of small molecules on Ru, Rh, Ir and NiAl, derived from measurements (three are those of functionals that match molecular beams, one of them RPBE), the mean absolute error was 0.41 eV (46% of the mean size) in rev-vdW-DF2, 0.50 (55%) in r²SCAN+rVV10, 0.35 (39%) in optB88-vdW and 0.16 (18%) in RPBE. On average rev-vdW-DF2 put the 7 from the gas 0.56 eV (77%) too low, the 5 splittings on the surface 0.29 eV (31%) too low and the 3 recombinations 0.28 eV (22%) too high. In rev-vdW-DF2, 29 differences between them of over 0.2 eV (0.87 on average) were 58% off, and 86% had the right sign. So rev-vdW-DF2 missed our pass mark (0.2 eV and 25%, with differences under 50% off and 85% right in sign). RPBE met it. Trends between faces are barely tested. No measured case had a halogen, a precursor or a large ligand, or was on Mo or a silicide.", "In all 26 whole reactions that were checked against tabulated enthalpies (of metal halides, carbonyls and RuO₄), all four methods put the way from the gaseous precursor to the film too far uphill, by a mean 1.6 to 1.9 eV a molecule (47% to 57% of the mean size). Their spread doesn't show this error, and how it's shared among the steps is unknown.", "That check is of clean faces. Among spectators only two values were checked, water's binding among O on Ru and CO's barrier to burning among O on Rh (with 0.44 of a layer, against the measured 0.5), and the mean absolute error was 0.18 eV (20% of the mean size) in rev-vdW-DF2, 0.33 (37%) in r²SCAN+rVV10, 0.18 (21%) in optB88-vdW and 0.27 (30%) in RPBE. These are too few for a pass.", "A lower arrangement may exist. A fragment that is no step's reactant has seldom had such a start.", "Of 161 random states and tops on covered faces, a search twice as long from another seed found one lower by over 0.1 eV for 29 (18%), by 1.12 eV at most, and only a higher one for 25. It found one for 1 of the 2 that had none.", "In 14 random cases with no spin in the narrower cells, VASP's r²SCAN+rVV10 gave the saddles' heights over their two ends within 0.008 eV of this program's on average (1.0% of their mean size), and 0.04 eV at worst."], "outcome": "The top is a saddle that was converged on DFT's forces, with a negative curvature along its mode. DFT relaxations from its two sides gave the structures before and after it. Those could stop at 0.05 eV/Å, so either may be a shelf and no true minimum.", "top_above_the_reactants_eV": {"covered": {"rev-vdW-DF2": 0.28, "r²SCAN+rVV10": 0.48, "optB88-vdW": 0.23, "RPBE": 0.41, "range": "0.25 eV, 71% of their mean size (0.25 eV without RPBE)"}, "clean": {"rev-vdW-DF2": 0.3, "r²SCAN+rVV10": 0.36, "optB88-vdW": 0.3, "RPBE": 0.23}}, "top_above_the_free_molecule_eV": {"covered": {"r²SCAN+rVV10": -2.86, "optB88-vdW": -3.15, "RPBE": 0.04, "signs": "differ, but only by RPBE's"}, "clean": {"rev-vdW-DF2": -2.78, "r²SCAN+rVV10": -3.11, "optB88-vdW": -2.95, "RPBE": 0.18}}, "rise_of_the_top_from_the_clean_face_eV": {"r²SCAN+rVV10": 0.25, "optB88-vdW": -0.2, "RPBE": -0.14, "signs": "differ"}, "rates": {"about": "By transition-state theory, at kT/h over the highest in free energy of the top and the two sides, with no tunnelling, diffusion or count of equivalent paths. Where two fragments meet, a constant is per site, and is to be multiplied by both coverages. The adsorbate's atoms vibrate harmonically on a rigid slab, with imaginary modes and those under 50 cm⁻¹ raised to that, which understates the entropy of what is loosely bound. They leave out the layer's own vibrations and the entropy of its arrangements. The products apart have no energy here, so no rise to them is counted.", "°C": [200, 300, 400], "forward": {"rev-vdW-DF2_zero_point_change_to_the_top_eV": 0.0, "rev-vdW-DF2_prefactor_over_the_top_at_300_°C_per_s": "3.3e+12", "log10_rate_constant_per_s": {"rev-vdW-DF2": [9.5, 10.0, 10.4], "r²SCAN+rVV10": [7.4, 8.3, 8.9], "optB88-vdW": [10.1, 10.5, 10.8], "RPBE": [8.1, 8.9, 9.4], "range": [2.7, 2.2, 1.9], "range_without_RPBE": [2.7, 2.2, 1.9]}}}, "in_rev-vdW-DF2": {"apart": {"Mo((CH3)3CN)2(N(CH3)2)2*": "Mo to 2 Si; N to 1 Si (×2)", "N(CH3)2*": "N to 1 Si"}, "along_the_path": {"before": {"eV_against_the_top_on_the_structures_mesh": -0.19, "parting_Mo1–N43_Å": 2.38, "bonded": "Mo to 2 Si; N to 1 Si (×2)"}, "top": {"eV_against_the_top_on_the_structures_mesh": 0.0, "parting_Mo1–N43_Å": 3.08, "bonded": "Mo to 2 Si; N to 1 Si (×2)"}, "after": {"eV_against_the_top_on_the_structures_mesh": -0.16, "parting_Mo1–N43_Å": 3.79, "bonded": "Mo to 2 Si; N to 1 Si (×2)"}}, "at_the_top": {"bonds_to_the_slab_Å": {"Mo1–Si(l)": [2.63, 2.63], "N29–Si(l)": [1.73], "N43–Si(l)": [1.77]}, "own_bonds_Å": {"C2–C6": 1.54, "C6–C7": 1.54, "C6–C11": 1.54, "Mo1–N15": 1.73, "C6–N15": 1.45, "C16–C20": 1.53, "C20–C21": 1.53, "C20–C25": 1.53, "Mo1–N29": 1.98, "C20–N29": 1.48, "Mo1–N34": 1.96, "C30–N34": 1.45, "N34–C35": 1.45, "C39–N43": 1.46, "N43–C44": 1.46}, "bader_charge_e": -1.14, "bader_charges_e": {"Mo1": 1.69, "C2": 0.02, "C6": 0.38, "C7": 0.02, "C11": 0.03, "N15": -1.0, "C16": 0.03, "C20": 0.36, "C21": 0.01, "C25": 0.02, "N29": -1.53, "C30": 0.32, "N34": -1.06, "C35": 0.36, "C39": 0.31, "N43": -1.4, "C44": 0.34}, "work_function_eV": {"the_layer_alone": 4.7, "with_it": 3.54}, "wavenumbers_cm-1": "53i 44 51 54 63 72 77 83 95 110 113 117 122 134 142 167 185 187 193 194 208 213 234 244 255 259 267 270 277 281 287 293 303 309 314 321 352 360 363 371 404 469 502 511 521 536 555 566 677 788 792 895 901 902 906 927 930 932 938 983 1005 1007 1010 1016 1034 1039 1051 1070 1093 1116 1135 1138 1159 1162 1184 1188 1199 1201 1217 1228 1229 1334 1336 1338 1340 1365 1370 1383 1386 1398 1406 1410 1411 1415 1415 1417 1420 1423 1425 1427 1429 1434 1436 1437 1439 1442 1445 1449 1455 1457 1462 2844 2846 2863 2869 2899 2923 2923 2933 2935 2936 2940 2941 2946 2947 2955 2992 2995 3002 3005 3006 3008 3012 3013 3015 3016 3018 3028 3030 3034 3046", "structure_Å": "Mo1 0.00 0.00 4.69; C2 -1.82 -3.29 5.85; H3 -0.85 -3.51 6.33; H4 -1.75 -3.51 4.78; H5 -2.58 -3.95 6.28; C6 -2.20 -1.81 6.09; C7 -3.54 -1.49 5.40; H8 -3.41 -1.49 4.31; H9 -3.92 -0.51 5.70; H10 -4.28 -2.26 5.66; C11 -2.29 -1.52 7.60; H12 -2.50 -0.46 7.78; H13 -3.10 -2.12 8.04; H14 -1.35 -1.79 8.10; N15 -1.13 -1.00 5.54; C16 -0.90 2.75 6.62; H17 -0.85 1.76 7.09; H18 -1.47 3.42 7.27; H19 0.12 3.15 6.54; C20 -1.58 2.68 5.24; C21 -1.59 4.07 4.63; H22 -2.08 4.06 3.64; H23 -0.57 4.45 4.50; H24 -2.15 4.78 5.27; C25 -3.01 2.16 5.44; H26 -2.99 1.22 6.00; H27 -3.51 1.99 4.48; H28 -3.60 2.89 6.01; N29 -0.84 1.76 4.34; C30 2.28 1.52 5.43; H31 2.26 1.53 4.33; H32 3.33 1.34 5.73; H33 2.00 2.55 5.76; N34 1.38 0.52 5.97; C35 1.51 0.31 7.40; H36 2.53 -0.01 7.66; H37 1.30 1.24 7.96; H38 0.80 -0.46 7.73; C39 2.10 -2.65 5.01; H40 2.04 -2.35 6.07; H41 2.74 -3.55 4.93; H42 1.08 -2.92 4.67; N43 2.63 -1.54 4.22; C44 3.95 -1.15 4.71; H45 4.69 -1.96 4.58; H46 3.89 -0.92 5.78; H47 4.32 -0.26 4.18; Si(l) -0.01 -0.92 2.22; Si(l) -0.71 1.49 2.63; Si(l) 2.29 -1.64 2.48"}}, "notes": ["Mo((CH3)3CN)2(N(CH3)2)2* is bound differently on the clean face (Mo to 1 Mo and 2 Si; N to 1 Si (×2)), so the two faces' values are of unlike states.", "Mo((CH3)3CN)2(N(CH3)2)2* is taken as it lands from the gas, with no full bond from its Mo to the slab. A form with one may be much lower, and may be the one in which it lands on another face."], "doubts": ["Some of these results are doubtful; see the notes after them."], "notes_on_the_results": {"doubts": ["Mo((CH3)3CN)2(N(CH3)2)2* moves distant atoms of the slab or the layer by up to 1.28 Å, so its energy may include a change of the face itself.", "N(CH3)2* moves distant atoms of the slab or the layer by up to 1.22 Å, so its energy may include a change of the face itself.", "The top moves distant atoms of the slab or the layer by up to 1.19 Å, so its energy may include a change of the face itself.", "The layer itself may not last. In rev-vdW-DF2 a structure of it in which a copy rose out of contact with the slab lay 0.45 eV lower, and was set aside."]}, "run_times": ["a search for a fragment's layers with the learned potential PET-MAD (151 atoms): 5,990 s on 16 vCPUs (AMD EPYC).", "anneals by molecular dynamics, and relaxations with a learned potential, and not DFT, 2 runs (138 to 140 atoms): 32 to 97 s each on one shared H100.", "relaxations with a learned potential, and not DFT, 2 runs (138 to 140 atoms): 2 s each on one shared H100.", "rev-vdW-DF2 relaxation of a slab in our DFT code, 12 runs (138 to 140 atoms): 125 to 1,508 s each on 16 vCPUs (AMD EPYC, Intel Xeon).", "rev-vdW-DF2 single point on a slab in our DFT code, with a search for lower electronic states, 4 runs (138 to 185 atoms): 54 to 537 s each on 16 vCPUs (AMD EPYC, Intel Xeon).", "a search for a fragment's poses with the learned potential PET-MAD (185 atoms): 4,360 s on 16 vCPUs (AMD EPYC).", "a search for a step's saddles with the learned potential PET-MAD (185 atoms): 2,261 s on 16 vCPUs (AMD EPYC).", "rev-vdW-DF2 search for a saddle and its ends in our DFT code, with the learned potential PET-MAD choosing the steps (185 atoms): 3,763 s on 16 vCPUs (Intel Xeon).", "r²SCAN+rVV10 single point on a slab in our DFT code, with a search for lower electronic states, 2 runs (138 to 185 atoms): 135 to 277 s each on 16 vCPUs (AMD EPYC).", "optB88-vdW single point on a slab in our DFT code, with a search for lower electronic states, 2 runs (138 to 185 atoms): 87 to 101 s each on 16 vCPUs (AMD EPYC).", "RPBE single point on a slab in our DFT code, with a search for lower electronic states, 2 runs (138 to 185 atoms): 59 to 82 s each on 16 vCPUs (Intel Xeon).", "rev-vdW-DF2 force constants of an adsorbate by finite differences in our DFT code, 8 runs (185 atoms): 1,108 to 2,351 s each on 16 vCPUs (AMD EPYC, Intel Xeon)."]}